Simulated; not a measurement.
{"series": "Responses to fields and strains: Hf0.5Zr0.5O2 with n Si on cation sites and n Ce on cation sites, in a cell of 32 formula units, stress-free", "what_changes": "the number n", "about": "These values are gathered from the members' own records, and the series may have further members that aren't given here. A pair of members is compared in the methods that have both. The methods disagree on it if two put it in opposite orders, each by more than any stated margin, and it's otherwise too close to tell if one is within that margin. Signs are counted likewise. A percentage is null where the mean size is within the margin. Agreement between methods doesn't show that they're right.", "quantities": [{"quantity": "the polar phase's mean static permittivity", "methods_and_checks": ["DFT, for one domain at 0 K, from structures that the learned potential PET-MAD proposed. Each functional has its own relaxations. Against measurements, the static permittivity of stress-free cells in r²SCAN+rVV10 had errors of −31 to +145% (8 values) in HfO2 and its alloys and −11 to +27% (6 values) in ZrO2 and its alloys."], "members": [{"member": "n = 0 (Hf16Zr16O64)", "r²SCAN+rVV10": 22.9, "r²SCAN": 23.6, "PBEsol": 24.2, "LDA": 22.7, "HSE06": 22.7}, {"member": "n = 1 (Hf15Zr15SiCeO64)", "r²SCAN+rVV10": 23.5, "r²SCAN": 24.4, "PBEsol": 24.9, "LDA": 23.4, "HSE06": 23.5}, {"member": "n = 2 (Hf14Zr14Si2Ce2O64)", "r²SCAN+rVV10": 27.0, "PBEsol": 27.8, "LDA": 26.2}], "agreement": {"margin": 0.3, "all methods": {"on_each_member's_sign": {"agree": 3, "disagree": 0}, "on_each_pair's_order": {"agree": 3, "disagree": 0}}, "PBEsol against r²SCAN+rVV10": {"on_each_member's_sign": {"agree": 3, "disagree": 0}, "on_each_pair's_order": {"agree": 3, "disagree": 0}, "mean_difference": 1.17, "mean_absolute_difference_as_percent_of_the_mean_size": 4.8, "mean_absolute_difference_in_changes_between_members_as_percent_of_their_mean_size": 14.6}, "LDA against r²SCAN+rVV10": {"on_each_member's_sign": {"agree": 3, "disagree": 0}, "on_each_pair's_order": {"agree": 3, "disagree": 0}, "mean_difference": -0.367, "mean_absolute_difference_as_percent_of_the_mean_size": 1.5, "mean_absolute_difference_in_changes_between_members_as_percent_of_their_mean_size": 17.1}, "r²SCAN against r²SCAN+rVV10": {"on_each_member's_sign": {"agree": 2, "disagree": 0}, "on_each_pair's_order": {"agree": 1, "disagree": 0}, "mean_difference": 0.8, "mean_absolute_difference_as_percent_of_the_mean_size": 3.4, "mean_absolute_difference_in_changes_between_members_as_percent_of_their_mean_size": 33.3}, "HSE06 against r²SCAN+rVV10": {"on_each_member's_sign": {"agree": 2, "disagree": 0}, "on_each_pair's_order": {"agree": 1, "disagree": 0}, "mean_difference": -0.1, "mean_absolute_difference_as_percent_of_the_mean_size": 0.4, "mean_absolute_difference_in_changes_between_members_as_percent_of_their_mean_size": 33.3}}}, {"quantity": "the polar phase's e33, in C/m²", "methods_and_checks": ["DFT, for one domain at 0 K, from structures that the learned potential PET-MAD proposed. Each functional has its own relaxations. Signs are for an axis along the polarisation, as counted from the fluorite structure. This quantity wasn't checked against measurements in HfO2 or ZrO2."], "members": [{"member": "n = 0 (Hf16Zr16O64)", "r²SCAN+rVV10": -1.52, "r²SCAN": -1.37, "PBEsol": -1.44, "LDA": -1.61, "HSE06": -1.35}, {"member": "n = 1 (Hf15Zr15SiCeO64)", "r²SCAN+rVV10": -1.37, "r²SCAN": -1.18, "PBEsol": -1.29, "LDA": -1.54, "HSE06": -1.14}, {"member": "n = 2 (Hf14Zr14Si2Ce2O64)", "r²SCAN+rVV10": -2.2, "PBEsol": -2.01, "LDA": -2.14}], "agreement": {"margin": 0.015, "all methods": {"on_each_member's_sign": {"agree": 3, "disagree": 0}, "on_each_pair's_order": {"agree": 3, "disagree": 0}}, "PBEsol against r²SCAN+rVV10": {"on_each_member's_sign": {"agree": 3, "disagree": 0}, "on_each_pair's_order": {"agree": 3, "disagree": 0}, "mean_difference": 0.117, "mean_absolute_difference_as_percent_of_the_mean_size": 6.9, "mean_absolute_difference_in_changes_between_members_as_percent_of_their_mean_size": 13.3}, "LDA against r²SCAN+rVV10": {"on_each_member's_sign": {"agree": 3, "disagree": 0}, "on_each_pair's_order": {"agree": 3, "disagree": 0}, "mean_difference": -0.0667, "mean_absolute_difference_as_percent_of_the_mean_size": 6.3, "mean_absolute_difference_in_changes_between_members_as_percent_of_their_mean_size": 27.7}, "r²SCAN against r²SCAN+rVV10": {"on_each_member's_sign": {"agree": 2, "disagree": 0}, "on_each_pair's_order": {"agree": 1, "disagree": 0}, "mean_difference": 0.17, "mean_absolute_difference_as_percent_of_the_mean_size": 11.8, "mean_absolute_difference_in_changes_between_members_as_percent_of_their_mean_size": 26.7}, "HSE06 against r²SCAN+rVV10": {"on_each_member's_sign": {"agree": 2, "disagree": 0}, "on_each_pair's_order": {"agree": 1, "disagree": 0}, "mean_difference": 0.2, "mean_absolute_difference_as_percent_of_the_mean_size": 13.8, "mean_absolute_difference_in_changes_between_members_as_percent_of_their_mean_size": 40.0}}}, {"quantity": "the polar phase's d33 with its plane clamped, in pm/V", "methods_and_checks": ["DFT, for one domain at 0 K, from structures that the learned potential PET-MAD proposed. Each functional has its own relaxations. Signs are for an axis along the polarisation, as counted from the fluorite structure. This quantity wasn't checked against measurements in HfO2 or ZrO2."], "members": [{"member": "n = 0 (Hf16Zr16O64)", "r²SCAN+rVV10": -3.88, "r²SCAN": -3.48, "PBEsol": -3.82, "LDA": -4.16, "HSE06": -3.32}, {"member": "n = 1 (Hf15Zr15SiCeO64)", "r²SCAN+rVV10": -3.74, "r²SCAN": -3.21, "PBEsol": -3.64, "LDA": -4.21, "HSE06": -3.0}, {"member": "n = 2 (Hf14Zr14Si2Ce2O64)", "r²SCAN+rVV10": -6.55, "PBEsol": -6.11, "LDA": -6.33}], "agreement": {"margin": 0.05, "all methods": {"on_each_member's_sign": {"agree": 3, "disagree": 0}, "on_each_pair's_order": {"agree": 2, "disagree": 0, "too_close_to_tell": 1}}, "PBEsol against r²SCAN+rVV10": {"on_each_member's_sign": {"agree": 3, "disagree": 0}, "on_each_pair's_order": {"agree": 3, "disagree": 0}, "mean_difference": 0.2, "mean_absolute_difference_as_percent_of_the_mean_size": 4.2, "mean_absolute_difference_in_changes_between_members_as_percent_of_their_mean_size": 13.5}, "LDA against r²SCAN+rVV10": {"on_each_member's_sign": {"agree": 3, "disagree": 0}, "on_each_pair's_order": {"agree": 2, "disagree": 0, "too_close_to_tell": 1}, "mean_difference": -0.177, "mean_absolute_difference_as_percent_of_the_mean_size": 6.8, "mean_absolute_difference_in_changes_between_members_as_percent_of_their_mean_size": 24.6}, "r²SCAN against r²SCAN+rVV10": {"on_each_member's_sign": {"agree": 2, "disagree": 0}, "on_each_pair's_order": {"agree": 1, "disagree": 0}, "mean_difference": 0.465, "mean_absolute_difference_as_percent_of_the_mean_size": 12.2, "mean_absolute_difference_in_changes_between_members_as_percent_of_their_mean_size": 92.9}, "HSE06 against r²SCAN+rVV10": {"on_each_member's_sign": {"agree": 2, "disagree": 0}, "on_each_pair's_order": {"agree": 1, "disagree": 0}, "mean_difference": 0.65, "mean_absolute_difference_as_percent_of_the_mean_size": 17.1, "mean_absolute_difference_in_changes_between_members_as_percent_of_their_mean_size": 128.6}}}, {"quantity": "the tetragonal phase's mean static permittivity", "methods_and_checks": ["DFT, for one domain at 0 K, from structures that the learned potential PET-MAD proposed. Each functional has its own relaxations. Against measurements, the static permittivity of stress-free cells in r²SCAN+rVV10 had errors of −31 to +145% (8 values) in HfO2 and its alloys and −11 to +27% (6 values) in ZrO2 and its alloys."], "members": [{"member": "n = 0 (Hf16Zr16O64)", "r²SCAN+rVV10": 60.2, "r²SCAN": 77.3, "PBEsol": 63.4, "LDA": 46.2, "HSE06": 62.9}, {"member": "n = 1 (Hf15Zr15SiCeO64)", "note": "In every method the tetragonal cell has distorted with the cell's own period, and only 37 to 73% of the Hf and Zr that could have eight bonds keep them. That can halve its permittivity.", "r²SCAN+rVV10": 38.8, "r²SCAN": 39.8, "PBEsol": 40.4, "LDA": 41.7, "HSE06": 29.1}, {"member": "n = 2 (Hf14Zr14Si2Ce2O64)", "note": "In every method the tetragonal cell has distorted with the cell's own period, and only 46 to 68% of the Hf and Zr that could have eight bonds keep them. That can halve its permittivity. In r²SCAN+rVV10 the tetragonal cell would deform if it were wholly free, so its permittivity is only that of a held cell. The other methods weren't tested for that. The tetragonal phase's ions don't respond linearly to fields of ±1 MV/cm in r²SCAN+rVV10, so its linear values may hold only for much smaller ones. The tetragonal phase's atoms moved further after its cell was relaxed, which leaves a stress of 0.6 GPa in LDA.", "PBEsol": 35.6, "LDA": 53.3, "HSE06": 32.7}]}, {"quantity": "the monoclinic phase's mean static permittivity", "methods_and_checks": ["DFT, for one domain at 0 K, from structures that the learned potential PET-MAD proposed. Each functional has its own relaxations. Against measurements, the static permittivity of stress-free cells in r²SCAN+rVV10 had errors of −31 to +145% (8 values) in HfO2 and its alloys and −11 to +27% (6 values) in ZrO2 and its alloys."], "members": [{"member": "n = 0 (Hf16Zr16O64)", "r²SCAN+rVV10": 18.5, "r²SCAN": 18.8, "PBEsol": 19.4, "LDA": 18.5, "HSE06": 18.1}, {"member": "n = 1 (Hf15Zr15SiCeO64)", "r²SCAN+rVV10": 18.5, "r²SCAN": 18.9, "PBEsol": 19.3, "LDA": 18.5, "HSE06": 18.2}, {"member": "n = 2 (Hf14Zr14Si2Ce2O64)", "note": "In r²SCAN+rVV10 the monoclinic cell lies 30% of the way from the pure phase to the tetragonal phase, so its permittivity can be far from an undistorted one's.", "r²SCAN+rVV10": 19.1, "r²SCAN": 19.4, "PBEsol": 19.7, "LDA": 18.9, "HSE06": 18.7}], "agreement": {"margin": 0.2, "all methods": {"on_each_member's_sign": {"agree": 3, "disagree": 0}, "on_each_pair's_order": {"agree": 2, "disagree": 0, "too_close_to_tell": 1}}, "r²SCAN against r²SCAN+rVV10": {"on_each_member's_sign": {"agree": 3, "disagree": 0}, "on_each_pair's_order": {"agree": 2, "disagree": 0, "too_close_to_tell": 1}, "mean_difference": 0.333, "mean_absolute_difference_as_percent_of_the_mean_size": 1.8, "mean_absolute_difference_in_changes_between_members_as_percent_of_their_mean_size": 16.7}, "PBEsol against r²SCAN+rVV10": {"on_each_member's_sign": {"agree": 3, "disagree": 0}, "on_each_pair's_order": {"agree": 2, "disagree": 0, "too_close_to_tell": 1}, "mean_difference": 0.767, "mean_absolute_difference_as_percent_of_the_mean_size": 4.1, "mean_absolute_difference_in_changes_between_members_as_percent_of_their_mean_size": 50.0}, "LDA against r²SCAN+rVV10": {"on_each_member's_sign": {"agree": 3, "disagree": 0}, "on_each_pair's_order": {"agree": 2, "disagree": 0, "too_close_to_tell": 1}, "mean_difference": -0.0667, "mean_absolute_difference_as_percent_of_the_mean_size": 0.4, "mean_absolute_difference_in_changes_between_members_as_percent_of_their_mean_size": 33.3}, "HSE06 against r²SCAN+rVV10": {"on_each_member's_sign": {"agree": 3, "disagree": 0}, "on_each_pair's_order": {"agree": 2, "disagree": 0, "too_close_to_tell": 1}, "mean_difference": -0.367, "mean_absolute_difference_as_percent_of_the_mean_size": 2.0, "mean_absolute_difference_in_changes_between_members_as_percent_of_their_mean_size": 16.7}}}]}